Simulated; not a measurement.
{"formula": "Ho4Zn5Ge6", "space_group": "Cmc2_1", "property": "plasma frequency and Fermi velocity", "method": {"name": "r²SCAN", "program": "Our DFT code and BoltzTraP2 26.3.1", "known_error": "In our tests on 28 metals, its plasma frequencies missed the measured ones by 13% in the median and were mostly too high, most of all in the magnets Fe and FeSn, at 1.7 and 2.6 times the measured."}, "notes": ["The sums over the Fermi surface are at 300 K, without spin–orbit coupling. The plasma frequency is Drude's, unscreened. All electrons are taken to have one mean free path λ, which isn't calculated. Correlations that make electrons heavier are left out.", "The remaining notes are on the crystal's structure and ground state.", "Ho is calculated as trivalent, with its 4f electrons held in the core, so their moment and levels are left out. Its PAW file is pslibrary's, regenerated with an added f projector that was set by agreement with VASP."], "caution": "Some of these results are doubtful; see the notes after them.", "values": {"plasma_frequency_eV": 1.34, "rms_fermi_velocity_1e5_m_per_s": 4.21, "resistivity_times_mean_free_path_1e-16_ohm_m2": 125, "lowest_plasma_frequency_eV": 1.0, "highest_plasma_frequency_eV": 1.54, "resistivity_times_mean_free_path_along_best_axis_1e-16_ohm_m2": 98.6, "resistivity_times_mean_free_path_along_worst_axis_1e-16_ohm_m2": 209}, "structure": {"cell": {"a": 4.193, "b": 18.392, "c": 15.193}, "sites": [["Ho", "4a", 0, 0.0174, 0], ["Ho", "4a", 0, 0.032, 0.2625], ["Ho", "4a", 0, 0.1688, 0.8037], ["Ho", "4a", 0, 0.1758, 0.445], ["Zn", "4a", 0, 0.1509, 0.1268], ["Zn", "4a", 0, 0.3, 0.1249], ["Zn", "4a", 0, 0.3455, 0.7721], ["Zn", "4a", 0, 0.3503, 0.4813], ["Zn", "4a", 0, 0.4341, 0.1846], ["Ge", "4a", 0, 0.1134, 0.618], ["Ge", "4a", 0, 0.2221, 0.9872], ["Ge", "4a", 0, 0.2266, 0.2646], ["Ge", "4a", 0, 0.4313, 0.9048], ["Ge", "4a", 0, 0.4335, 0.6289], ["Ge", "4a", 0, 0.4397, 0.3541]], "relaxed_in": "r²SCAN", "starting_structure": "a calculated one from the Materials Project"}, "ground_state": {"method": "r²SCAN", "program": "our DFT code", "energy_above_hull_meV_per_atom": 0, "magnetic_order_without_4f_moments": "none"}, "notes_on_the_results": {"notes": ["The plasma frequency is 1.54 eV along a, 1.42 along c and 1.00 along b, with a root mean square of 1.34. On their own k-mesh, these sums have 0.076 states per eV and atom at the Fermi level.", "The resistivity times λ is 98.6 × 10⁻¹⁶ Ω m² along a, 109 along c and 209 along b, with a harmonic mean of 125.", "A check of the slopes at some points suggests that the interpolation makes the plasma frequency about 4% too low.", "In this method it has few carriers, whose number rests on a slight overlap of the bands, so these figures are only rough."]}, "run_times": {"this_property": ["Our DFT code, r²SCAN single point with band energies, 25 runs (30 atoms, 96 k-points): from 44 s (bands at 44 k-points) to 13 min (bands at 1,036 k-points) on 16 vCPUs (AMD EPYC), summing to 2.8 h.", "BoltzTraP2, band interpolation and Boltzmann transport, 5 runs (30 atoms): from 2 s (7 bands, 44 irreducible k-points) to 10 s (8 bands, 1,265 irreducible k-points) on 4 vCPUs (AMD EPYC), summing to 21 s.", "BoltzTraP2, band interpolation and Boltzmann transport, 2 runs (30 atoms, 8 bands): 35 s (3,440 irreducible k-points) and 4.6 min (9,328 irreducible k-points) on 32 vCPUs (Intel Xeon).", "Together these used 48 vCPU-hours."]}}